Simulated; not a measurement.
{"formula": "Ta2O5", "space_group": "C2/c", "property": "a dopant's or impurity's charge states, levels and formation energy", "of": {"defect": "Ba on Ta's site"}, "series": ["Guests on Ta's site in Ta2O5 (C2/c)", "Ba on Ta's site in different crystals"], "results": {"r²SCAN": {"method": {"name": "r²SCAN supercell at one k-point, searched from several starting structures in PBEsol, corrected for its size, and set against HSE06's band edges, with the energies of the states that are stable or nearly so from a larger supercell of 168 atoms", "program": "VASP 6.6.1 for the supercells and the alignment of the band edges, and our DFT code for the host's permittivities, gap in HSE06 and competing phases, with our own scripts for the search, the relaxations and the size correction", "known_error": "As it's run here, against 16 measured levels of s and p elements on a site (12 in Si or Ge), this method was 0.09 eV off on average, or 7% of the gap (34% at worst), where guessing mid-gap is 31% off. That passed our mark. It gave no value for 2 more. The tests of the method as it's run here weren't blind: the calculation, and our rules for which values count, were refined after results on those cases had been seen, though nothing was fitted to them. Formation energies were checked only for 8 interstitial 3d metals in Si, and were 0.43 eV (16%) from measured ones on average, and mostly too low.", "formation_energies": "They are VASP's, all shifted by under 0.01 eV, which is our DFT code's difference from it on single points at a charge of −3, each with its own elements. That is because VASP's PAW files here are lighter. At a charge of +1 the shifted energy still lies about 0.14 eV above our DFT code's."}, "values": {"host_band_gap_in_HSE06_eV": 4.74, "stable_charges": null, "transition_levels": [{"charges": "0/-1", "above_valence_band_eV": null, "below_conduction_band_eV": null}, {"charges": "-1/-3", "above_valence_band_eV": null, "below_conduction_band_eV": null}], "formation_energy_with_fermi_level_at_valence_band_top_eV": {"0": 6.15, "-1": null, "-2": 10.93, "-3": 12.44}, "formation_energy_with_fermi_level_in_mid_gap_eV": null, "growth_for_these_energies": {"favours_the_defect": "most", "chemical_potentials_from_elements_at_0_K_eV": {"Ba": -6.8, "Ta": -8.07}, "in_equilibrium_with": ["O₂ gas at 1000 K and 1 bar", "solid BaTa₂O₆ (structure by analogy)"]}, "unpaired_electrons": {"0": 1, "-1": 0, "-3": 0}}, "bader_charges": {"method": "Bader's partition of r²SCAN's density in our DFT code, on VASP's structures and spins, in units of e. They are usually much smaller than formal charges.", "by_the_cell's_charge": {"+1": {"guest": 1.63, "atom_that_it_replaces": 3.05, "nearest_neighbours": [{"element": "O", "count": 8, "mean_charge": -0.96, "in_the_perfect_crystal": -1.24}]}, "0": {"guest": 1.62, "atom_that_it_replaces": 3.05, "nearest_neighbours": [{"element": "O", "count": 7, "mean_charge": -0.97, "in_the_perfect_crystal": -1.21}]}, "−3": {"guest": 1.59, "atom_that_it_replaces": 3.05, "nearest_neighbours": [{"element": "O", "count": 6, "mean_charge": -1.2, "in_the_perfect_crystal": -1.23}]}}}, "second_code": {"method": "Our DFT code repeated the stable states in r²SCAN as single points on VASP's structures and spins, with its own PAW files and its own energies of the elements. It then searched each for a lower electronic state, with the spin free and the atoms held. The structures, the band edges, any change in a larger supercell and any hydrogen-like estimate are taken from the first calculation, so those aren't checked.", "search_by_charge": {"+1": "It found no state more than 0.05 eV lower.", "0": "It found no state more than 0.05 eV lower.", "−3": "It found no state more than 0.05 eV lower."}}}, "HSE06": {"method": {"name": "HSE06 supercell at one k-point, with the atoms relaxed from where r²SCAN left them after a search in PBEsol, and corrected for its size, with r²SCAN's changes of energy in a larger supercell of 168 atoms", "program": "Our DFT code, after the semilocal runs in VASP 6.6.1, with our own scripts for the search, the relaxations and the size correction", "known_error": "As it's run here, against 18 measured levels of s and p elements on a site (13 in Si or Ge), this method was 0.08 eV off on average, or 9% of the gap (36% at worst), and mostly too high, where guessing mid-gap is 32% off. That passed our mark. The tests of the method as it's run here weren't blind: the calculation, and our rules for which values count, were refined after results on those cases had been seen, though nothing was fitted to them."}, "values": {"host_band_gap_eV": 4.75, "stable_charges": null, "transition_levels": [{"charges": "+1/0", "above_valence_band_eV": null, "below_conduction_band_eV": null}, {"charges": "0/-3", "above_valence_band_eV": null, "below_conduction_band_eV": null}]}}, "DD-RSH-CAM": {"method": {"name": "DD-RSH-CAM supercell at one k-point, with the atoms relaxed from where r²SCAN left them after a search in PBEsol, and corrected for its size, with r²SCAN's changes of energy in a larger supercell of 168 atoms", "program": "Our DFT code, after the semilocal runs in VASP 6.6.1, with our own scripts for the search, the relaxations and the size correction", "known_error": "As it's run here, against 16 measured levels of s and p elements on a site (13 in Si or Ge), this method was 0.10 eV off on average, or 10% of the gap (42% at worst), and mostly too high, where guessing mid-gap is 31% off. That passed our mark. It gave no value for 2 more. The tests of the method as it's run here weren't blind: the calculation, and our rules for which values count, were refined after results on those cases had been seen, though nothing was fitted to them."}, "values": {"host_band_gap_eV": 5.64, "stable_charges": null, "transition_levels": [{"charges": "+1/0", "above_valence_band_eV": null, "below_conduction_band_eV": null}, {"charges": "0/-3", "above_valence_band_eV": null, "below_conduction_band_eV": null}]}}}, "agreement": "No functional gave this defect settled charges or levels, so there are none to compare.", "explaining_quantities": {"about": "These are for the first supercell, and the charges that came out stable, except those whose energy is only an estimate. Each functional relaxes from the last one's structure, and stops once it's predicted to gain under 8 meV more (16 in r²SCAN, after its first step), so distances may be a few hundredths of an Å off its own minimum, or still the last one's. One k-point can split bonds that should be equal, by as much as 6% for a soft centre in a narrow gap, and so a splitting of that size doesn't show a real distortion. A guest's move off its site may be false too. Orbitals are Kohn–Sham ones at the supercell's one k-point, which misses the band edges, and count from that functional's own valence-band top with no correction for the cell's charge, so they aren't transition levels. The nearest atoms needn't all be bonded.", "host_band_edges_on_r²SCAN's_structure_with_the_mean_potentials_aligned": {"r²SCAN": {"valence_band_top_eV": 0.0, "conduction_band_bottom_eV": 3.63}, "HSE06": {"valence_band_top_eV": -0.72, "conduction_band_bottom_eV": 4.02}}, "host_static_permittivity_in_r²SCAN_principal_values": [20.1, 29.1, 47.3], "r²SCAN": {"moments_and_shares": "within VASP's atomic spheres", "nearest_atoms_of_the_replaced_atom_Å": {"O": [1.84, 1.91, 1.99, 1.99, 2.13, 2.16]}, "by_charge": {"+1": {"is_settled": false, "nearest_atoms_Å": {"O": [2.48, 2.5, 2.66, 2.68, 2.72, 2.8, 2.95, 2.95]}, "guest_off_its_site_Å": 0.96, "largest_move_of_a_host_atom_Å": 2.44, "the_cell's_moment_μB": 2, "moment_on_the_guest_μB": 0.0, "highest_filled_orbital": {"eV": 0.0, "percent_on_the_guest": 0}, "lowest_empty_orbital": {"eV": 1.33, "percent_on_the_guest": 1}}, "0": {"is_settled": false, "nearest_atoms_Å": {"O": [2.43, 2.48, 2.63, 2.73, 2.76, 2.76, 2.85, 3.01]}, "guest_off_its_site_Å": 1.05, "largest_move_of_a_host_atom_Å": 2.85, "the_cell's_moment_μB": 1, "moment_on_the_guest_μB": 0.0, "highest_filled_orbital": {"eV": 0.03, "percent_on_the_guest": 0}, "lowest_empty_orbital": {"eV": 1.54, "percent_on_the_guest": 0}}, "-3": {"is_settled": false, "nearest_atoms_Å": {"O": [2.41, 2.42, 2.42, 2.48, 2.5, 2.76]}, "guest_off_its_site_Å": 0.52, "largest_move_of_a_host_atom_Å": 1.12, "the_cell's_moment_μB": 0, "highest_filled_orbital": {"eV": 0.18, "percent_on_the_guest": 2}, "lowest_empty_orbital": {"eV": 3.71, "percent_on_the_guest": 0}}}}, "HSE06": {"moments_and_shares": "Hirshfeld's and Voronoi's, in our DFT code", "nearest_atoms_of_the_replaced_atom_Å": {"O": [1.83, 1.91, 1.98, 1.99, 2.12, 2.15]}, "by_charge": {"+1": {"is_settled": false, "nearest_atoms_Å": {"O": [2.47, 2.47, 2.68, 2.69, 2.7, 2.8, 2.93, 2.94]}, "guest_off_its_site_Å": 0.98, "largest_move_of_a_host_atom_Å": 2.46, "the_cell's_moment_μB": 2, "moment_on_the_guest_μB": 0.02, "highest_filled_orbital": {"eV": -0.01, "percent_on_the_guest": 0}, "lowest_empty_orbital": {"eV": 2.81, "percent_on_the_guest": 2}}, "0": {"is_settled": false, "nearest_atoms_Å": {"O": [2.41, 2.47, 2.61, 2.71, 2.77, 2.77, 2.86]}, "guest_off_its_site_Å": 1.0, "largest_move_of_a_host_atom_Å": 2.85, "the_cell's_moment_μB": 1, "moment_on_the_guest_μB": 0.01, "highest_filled_orbital": {"eV": 0.03, "percent_on_the_guest": 0}, "lowest_empty_orbital": {"eV": 3.38, "percent_on_the_guest": 0}}, "-3": {"is_settled": false, "nearest_atoms_Å": {"O": [2.37, 2.41, 2.42, 2.48, 2.51, 2.78]}, "guest_off_its_site_Å": 0.52, "largest_move_of_a_host_atom_Å": 1.13, "the_cell's_moment_μB": 0, "highest_filled_orbital": {"eV": 0.15, "percent_on_the_guest": 2}, "lowest_empty_orbital": {"eV": 4.85, "percent_on_the_guest": 0}}}}, "DD-RSH-CAM": {"moments_and_shares": "Hirshfeld's and Voronoi's, in our DFT code", "nearest_atoms_of_the_replaced_atom_Å": {"O": [1.82, 1.9, 1.98, 1.99, 2.12, 2.14]}, "by_charge": {"+1": {"is_settled": false, "nearest_atoms_Å": {"O": [2.46, 2.47, 2.69, 2.71, 2.74, 2.79, 2.92, 2.97]}, "guest_off_its_site_Å": 0.97, "largest_move_of_a_host_atom_Å": 2.49, "the_cell's_moment_μB": 2, "moment_on_the_guest_μB": 0.01, "highest_filled_orbital": {"eV": -0.02, "percent_on_the_guest": 0}, "lowest_empty_orbital": {"eV": 4.26, "percent_on_the_guest": 2}}, "0": {"is_settled": false, "nearest_atoms_Å": {"O": [2.41, 2.46, 2.61, 2.71, 2.76, 2.81, 2.88]}, "guest_off_its_site_Å": 0.97, "largest_move_of_a_host_atom_Å": 2.85, "the_cell's_moment_μB": 1, "moment_on_the_guest_μB": 0.0, "highest_filled_orbital": {"eV": 0.01, "percent_on_the_guest": 0}, "lowest_empty_orbital": {"eV": 4.82, "percent_on_the_guest": 1}}, "-3": {"is_settled": false, "nearest_atoms_Å": {"O": [2.37, 2.42, 2.42, 2.48, 2.5, 2.82]}, "guest_off_its_site_Å": 0.52, "largest_move_of_a_host_atom_Å": 1.15, "the_cell's_moment_μB": 0, "highest_filled_orbital": {"eV": 0.13, "percent_on_the_guest": 2}, "lowest_empty_orbital": {"eV": 5.75, "percent_on_the_guest": 0}}}}}, "structure": {"host": {"relaxed_in": "r²SCAN", "relaxed_by": "our DFT code", "cell": {"a": 12.823, "b": 4.867, "c": 5.535, "beta": 103.8}, "sites": [["Ta", "8f", 0.1403, 0.2463, 0.2657], ["O", "4e", 0, 0.1033, 0.25], ["O", "8f", 0.1103, 0.4453, 0.9752], ["O", "8f", 0.2049, 0.0705, 0.6276]], "starting_structure": "a calculated one from the Open Quantum Materials Database"}, "defect_in_r²SCAN": {"supercell_vectors_Å": [[6.411, -7.301, 0.028], [-7.755, -2.434, 5.341], [-5.068, -7.301, -5.397]], "the_16_nearest_atoms_from_the_guest_by_charge_Å": {"+1, not settled": [["O", -2.08, -0.96, 0.93], ["O", 0.88, -2.34, 0.2], ["O", 1.83, 0.99, 1.67], ["O", -1.17, 2.09, 1.21], ["O", -1.09, -1.77, -1.75], ["O", -0.95, 1.41, 2.22], ["O", 2.26, 1.54, -1.1], ["O", 1.52, -0.92, -2.36], ["O", 0.24, -0.87, 3.03], ["O", -2.85, 1.33, -0.39], ["Ta", 0.68, -2.66, -1.83], ["O", 3.19, -0.89, -0.27], ["O", 0.9, 3.24, 0.22], ["Ta", 0.8, 2.83, -1.75], ["O", 0.5, 1.47, -3.05], ["O", -1.09, 3.04, -1.7]], "0, not settled": [["O", -1.87, -1.27, 0.9], ["O", 1.29, -2.11, 0.11], ["O", -0.64, 0.75, 2.44], ["O", -0.83, 1.92, 1.75], ["O", 2.08, 0.7, 1.67], ["O", -0.85, -1.96, -1.76], ["O", -2.61, 1.09, -0.33], ["O", 2.52, 1.23, -1.08], ["O", 1.12, 2.92, 0.23], ["Ta", 1.05, 2.44, -1.78], ["O", 1.85, -1.17, -2.43], ["O", -0.84, 2.69, -1.66], ["O", 0.56, -1.2, 3.09], ["Ta", 0.91, -2.79, -1.74], ["O", 0.79, 1.16, -3.11], ["Ta", -3.41, -0.38, 0.81]], "-3, not settled": [["O", 0.42, 1.09, -2.1], ["O", -0.2, 2.19, 1.0], ["O", -2.0, -1.05, -0.87], ["O", 1.69, -1.54, -0.97], ["O", 0.85, -0.77, 2.22], ["O", 2.43, 1.15, 0.66], ["O", -2.37, 1.66, -1.38], ["O", -0.15, -3.09, 1.01], ["O", -0.53, -1.51, -2.93], ["Ta", -3.31, 0.2, -0.4], ["O", -2.94, 1.08, 1.22], ["O", -1.93, -1.52, 2.48], ["Ta", -0.19, -2.31, 2.72], ["Ta", 2.57, 0.2, 2.48], ["Ta", 1.22, -2.21, -2.78], ["O", 3.3, -1.29, 1.34]]}}}, "notes": {"on all the methods": ["Charges from +1 to −3 were calculated, in a supercell of 70 atoms whose images lie 9.7 Å apart. There, at one mean-value k-point, away from Γ, VASP relaxed 109 defect structures with PBEsol, and then, with r²SCAN, the best at each charge that the defect held. A relaxation stops, often at its first step in the second functional, once it is predicted to gain under 4 meV more in the first or 8 meV in the second (16 after its first step), and that gain is counted. One that runs out of steps may have up to 50 meV left. The size correction (after Kumagai and Oba) uses a static permittivity of 20 to 47 by axis. Of the structures in PBEsol, 48 began from random distortions, at charges of +1, 0, −1 and −3, and four of these came to no usable end. Where PBEsol left other forms near the best there, the lowest few were relaxed in r²SCAN too. Last, one in PBEsol began from the best structure of a nearby charge. That stage, with its finds carried to nearby charges, lowered the first supercell's own state by 0.15 eV at −3. Since the first supercell's size can decide between close structures, two more of them, at a charge of −3, were relaxed in r²SCAN in a larger one too. For the charge −3 such a structure lies 0.14 eV (3% of HSE06's gap) below the earlier choice there, and 0.13 eV above it in the first supercell. It takes that one's place in both cells. A structure that was replaced didn't go on to the hybrids, in which it could be the lower.", "At a charge of −1 at least one starting structure didn't settle, or moved atoms too far out for this cell, and is left out.", "Only the nearest neighbours are listed, so longer bonds may be left out.", "Every value leaves out spin–orbit coupling, which in r²SCAN narrows the host's gap by 0.03 eV (1%).", "The host was relaxed with its symmetry kept. On a coarser k-mesh that both codes took, VASP's gap with the supercell's PAW files differs from our DFT code's in HSE06 by −0.093 eV (−2.0%), and in DD-RSH-CAM by −0.162 eV (−2.9%). The conduction-band bottom is set by our DFT code's gap, so depths below it from VASP's cells would change by as much against VASP's own.", "DD-RSH-CAM's share of exact exchange comes from the electronic permittivity in r²SCAN, and wasn't made self-consistent. Fitted to the screening in the random-phase approximation on r²SCAN's bands, its inverse range is 1.43 Å⁻¹.", "The search can still miss a lower structure. In 91 settled defects of a random sample, twelve further random starting structures at each charge that they held lowered the least energy at some Fermi level by over 0.1 eV in 11, in r²SCAN's first supercell. The median of those falls was 0.4 eV (17% of the gap), and the largest 1.9 eV. Counting unstable charges too, 27 of 424 states fell by over 0.1 eV. This record's values include no such further random structures.", "At a charge of −3, the stage with random starts replaced the search's earlier state, for a gain of under 0.5 eV. That earlier state may not have gone on to any larger supercell or hybrid, where it could be the lower. ", "To scale any error here, 0.1 eV is 2.1% of this crystal's gap in HSE06. The tests and other runs of ours that the methods' notes cite mostly used earlier builds of the programs."], "on r²SCAN": ["Aligned by the mean electrostatic potential, HSE06's valence-band top lies 0.72 eV below r²SCAN's, and its conduction-band bottom 0.39 eV above r²SCAN's, whose gap is 3.63 eV with the supercell's settings. Unless it is said below, a deep level stays put while those edges move, so its depth changes by that edge's shift.", "With r²SCAN, VASP also relaxed the states that are stable or nearly so in a larger supercell, of 168 atoms whose images lie 12.8 Å apart, and corrected them likewise. That changed their energies by −0.02 eV at +1, −0.02 eV at 0, +0.12 eV at −1, +0.06 eV at −2 and +0.10 eV at −3. The results include those changes, while the structures and the relaxation that follows a capture are the first cell's. Any other charge takes the change of the nearest one that was repeated, or of that one's earlier structure where the larger cell chose another. Counting from the valence-band top, and with the structures that the larger cell chose, the first cell alone gave (+1/0) at 1.11 eV; (0/−3) at 2.06 eV. Not all of that is settled. A still larger cell might move the formation energy by up to as much again, either way.", "At a charge of −3, it has 6 O at 2.41 to 2.76 Å, where Ta had 6 O at 1.84 to 2.15 Å, and lies 0.5 Å off the site, and one O atom has moved 1.1 Å away from the defect's site. At a charge of 0, with one unpaired electron and 88% of the atoms' spin on two O, it has 7 O at 2.43 to 2.85 Å, where Ta had 6 O at 1.84 to 2.15 Å (of which 1 O is now 3.37 Å away), and lies 1.0 Å off the site, and one O atom has moved 2.8 Å off its site, and two O have formed a bond of 1.37 Å. At a charge of +1, with two unpaired electrons and 86% of the atoms' spin on two O, it has 8 O at 2.48 to 2.95 Å, where Ta had 6 O at 1.84 to 2.15 Å (of which 1 O is now 3.16 Å away), and lies 1.0 Å off the site, and one O atom has moved 2.4 Å off its site, and two O have formed a bond of 1.24 Å.", "At a charge of −1 it or the atoms near it can rearrange, but the best such structure that was found misses being stable by 0.13 eV where it comes nearest: it has 6 O at 2.41 to 2.88 Å, where Ta had 6 O at 1.84 to 2.15 Å, and lies 0.6 Å off the site, and one O atom has moved 1.4 Å away from the defect's site, and two O have formed a bond of 1.49 Å.", "The following capture's numbers are only for information, and aren't settled, since the energy of one of its two charges isn't. At a charge of 0 the defect can capture an electron from the conduction-band bottom, which frees 2.51 eV. The atoms then rearrange, by 18.1 amu^½ Å in mass-weighted distance, and give 1.22 eV to phonons, so the emission peaks at 1.29 eV. Of that relaxation, 0.30 eV is the correction for the cell's size, mostly for the ions' polarisation beyond it. The motion and its forces are only those within the cell. An atom moves by 1.5 Å or more, even to the nearest copy of the final structure. By the forces that set off that motion, the phonons' mean energy is 65 meV, and so the Huang–Rhys factor is 19. That makes the band 0.67 eV wide at half its height in the cold, and 0.72 eV at 300 K. The two states' parabolas cross 0.34 eV up, which is the classical barrier to capture without light. Any error in HSE06's gap passes into these energies. This capture is at the level (0/−1), 2.23 eV above the valence-band top and 2.51 eV below the conduction-band bottom. That isn't among the levels above, since the state at a charge of −1 misses being stable by 0.13 eV where it comes nearest. In that state, it has 6 O at 2.41 to 2.88 Å, where Ta had 6 O at 1.84 to 2.15 Å, and lies 0.6 Å off the site, and one O atom has moved 1.4 Å away from the defect's site, and two O have formed a bond of 1.49 Å.", "At a charge of +1, but for the move of the valence-band top to HSE06's, holes are bound hardly more deeply than in the perfect crystal, if at all, and may lie on the host. So that charge isn't counted. The closed shell at a charge of −1 came out unstable beside a stable open one, from whose structure it may not have been started. So a lower form or spin of it may have been missed, and its energy and levels aren't settled. That charge may be the lowest in mid-gap, so the energy there isn't settled. Whether a charge more positive than 0 is stable isn't known, since that turns on an energy that this method can't give.", "These numbers aren't settled, and are only for information. The charges that came out stable are +1, 0 and −3. With the Fermi level at the valence-band top, the formation energy came out at 5.04 eV at a charge of +1 and 8.37 eV at −1. Counted from the valence-band top, the runs put the level (+1/0) at 1.10 eV and the level (0/−3) at 2.10 eV. In mid-gap the formation energy came out at 5.33 eV.", "O₂ is taken as no richer than at 1000 K and 1 bar, and all else is at 0 K. With the Fermi level less than 0.59 eV below the conduction-band bottom its energy is below zero, so it would form until it had pushed the Fermi level back.", "The supercell's shape and volume were held, and the strain around this Ba reaches its images, so the formation energies may be too high or too low.", "In such a compound of Ta, HSE06's gap may be too wide as well as too narrow, and the levels' depths err with it. The edges' error also passes into the formation energies of charged states, and of those with a shallow or localised carrier.", "The chemical potentials rest on energies at 0 K in r²SCAN, by our DFT code, of the elements, the host and any competing phases, each relaxed within its symmetry and searched for lower magnetic states in small cells. Those phases were picked from lists of known and predicted crystals by earlier calculations and learned potentials' estimates, so one may have been missed. Unmeasured cells that seem to be only the host with a little of the guest weren't counted.", "The potentials depend on a compound of which our lists have no measured structure. If it isn't really so stable, the defect would usually cost less.", "Between the charges +1 and 0 this Ba's Bader charge changes by only 0.01 e, so the carriers that make that difference probably lie mostly on the host's atoms.", "Between the charges 0 and −3 this Ba's Bader charge changes by only 0.03 e, so the carriers that make that difference probably lie mostly on the host's atoms."], "on HSE06": ["Our DFT code then relaxed the perfect cell and five of the defect's structures in HSE06, on the same lattice. The perfect cell's atoms moved by up to 0.04 Å, which gained 0.10 eV, and the defect's structures were given the same moves beforehand. The valence-band top and the gap of 4.75 eV are HSE06's by our DFT code for the crystal's own cell, whose atoms were relaxed likewise, but on a k-mesh and with its symmetry kept. That widened the gap by 0.01 eV.", "The study in r²SCAN has these doubts. At a charge of +1, but for the move of the valence-band top to HSE06's, holes are bound hardly more deeply than in the perfect crystal, if at all, and may lie on the host. So that charge isn't counted. The closed shell at a charge of −1 came out unstable beside a stable open one, from whose structure it may not have been started. So a lower form or spin of it may have been missed, and its energy and levels aren't settled. That charge may be the lowest in mid-gap, so the energy there isn't settled. Whether a charge more positive than 0 is stable isn't known, since that turns on an energy that this method can't give. The hybrid started only from its structures, so a level beside a charge of +1 and −1 isn't settled here either.", "At each structure's end our DFT code searched for a lower electronic state, with the net spin free. The atoms were held in that search, so it can miss a state that is lower only once they have moved. For the states that count it found none more than 0.03 eV lower.", "With r²SCAN, VASP also relaxed the states that are stable or nearly so in a larger supercell, of 168 atoms whose images lie 12.8 Å apart, and corrected them likewise. That changed their energies by −0.02 eV at +1, −0.02 eV at 0, +0.12 eV at −1, +0.06 eV at −2 and +0.10 eV at −3. HSE06 wasn't run in that cell, and its energies at those charges are given the same changes. Any other charge takes the change of the nearest one that was repeated, or of that one's earlier structure where the larger cell chose another.", "As the Fermi level rises through the gap, the defect's charge seems to go from +1 to 0, then −3. (+1/0) isn't settled, and came out 1.18 eV above the valence-band top and 3.57 eV below the conduction-band bottom. (0/−3) isn't settled, and came out 2.19 eV above the valence-band top and 2.56 eV below the conduction-band bottom. It takes more than one electron at once (negative U), and there the charge −1 lies 0.10 eV higher and −2 lies 0.74 eV higher.", "Counting from the valence-band top, the study from r²SCAN's energies, in HSE06's gap of 4.74 eV on r²SCAN's structure, has (+1/0) at 1.10 eV; (0/−3) at 2.10 eV. Not all of that study's levels are settled.", "At a charge of −3, it has 6 O at 2.37 to 2.78 Å, where Ta had 6 O at 1.83 to 2.15 Å, and lies 0.5 Å off the site, and one O atom has moved 1.1 Å away from the defect's site. At a charge of 0, with one unpaired electron and 94% of the atoms' spin on two O, it has 7 O at 2.41 to 2.86 Å, where Ta had 6 O at 1.83 to 2.15 Å (of which 1 O is now 3.33 Å away), and lies 1.0 Å off the site, and one O atom has moved 2.8 Å off its site, and two O have formed a bond of 1.30 Å. At a charge of +1, with two unpaired electrons and 90% of the atoms' spin on two O, it has 8 O at 2.47 to 2.94 Å, where Ta had 6 O at 1.83 to 2.15 Å (of which 1 O is now 3.21 Å away), and lies 1.0 Å off the site, and one O atom has moved 2.5 Å off its site, and two O have formed a bond of 1.20 Å.", "At a charge of −1 it can rearrange, but the best such structure that was found misses being stable by 0.10 eV where it comes nearest: it has 6 O at 2.40 to 2.88 Å, where Ta had 6 O at 1.83 to 2.15 Å, and lies 0.6 Å off the site, and one O atom has moved 1.4 Å away from the defect's site, and two O have formed a bond of 1.45 Å.", "The defect's own relaxation in HSE06 gained 0.13 eV at +1, 0.14 eV at 0, 0.05 eV at −1, 0.01 eV at −2 and 0.03 eV at −3.", "The following capture's numbers are only for information, and aren't settled, since one of its two states isn't counted as stable. At a charge of 0 the defect can capture an electron from the conduction-band bottom, which frees 2.46 eV. The atoms then rearrange, by 18.2 amu^½ Å in mass-weighted distance, and give 1.58 eV to phonons, so the emission peaks at 0.88 eV. Of that relaxation, 0.31 eV is the correction for the cell's size, mostly for the ions' polarisation beyond it. The motion and its forces are only those within the cell. An atom moves by 1.5 Å or more, even to the nearest copy of the final structure. By the forces that set off that motion, the phonons' mean energy is 83 meV, and so the Huang–Rhys factor is 19. That makes the band 0.85 eV wide at half its height in the cold, and 0.89 eV at 300 K. The two states' parabolas cross 0.12 eV up, which is the classical barrier to capture without light. Any error in HSE06's gap passes into these energies. This capture is at the level (0/−1), 2.29 eV above the valence-band top and 2.46 eV below the conduction-band bottom. That isn't among the levels above, since the state at a charge of −1 misses being stable by 0.10 eV where it comes nearest. In that state, it has 6 O at 2.40 to 2.88 Å, where Ta had 6 O at 1.83 to 2.15 Å, and lies 0.6 Å off the site, and one O atom has moved 1.4 Å away from the defect's site, and two O have formed a bond of 1.45 Å.", "In such a compound of Ta, HSE06's gap may be too wide as well as too narrow, and the levels' depths err with it.", "The search can miss holes that are trapped on separate anions, and the hybrid was given a further start for them only where its notes say so, on one choice of atoms. So a state with several holes may lie lower than any here, by some tenths of an eV or more, which would move or add levels on the valence band's side."], "on DD-RSH-CAM": ["Our DFT code then relaxed the perfect cell and five of the defect's structures in DD-RSH-CAM, on the same lattice. The perfect cell's atoms moved by up to 0.07 Å, which gained 0.39 eV, and the defect's structures were given the same moves beforehand. The valence-band top and the gap of 5.64 eV are DD-RSH-CAM's by our DFT code for the crystal's own cell, whose atoms were relaxed likewise, but on a k-mesh and with its symmetry kept. That widened the gap by 0.02 eV. DD-RSH-CAM's share of exact exchange falls from 100% at short range to 19% at long range, which is the inverse of the crystal's electronic permittivity, and is half way between at 0.3 Å. Where a band edge is made of d levels whose shell isn't full, DD-RSH-CAM's gap can be far too wide: by 1 to 3 eV in the monoxides from MnO to NiO (Liu et al., 2020, J. Phys.: Condens. Matter 32, 015502). In our tests it is 0.7 eV too wide in TiO₂, whose shell is empty, and in LiCoO₂, whose cobalt has no moment, it is 6.5 eV where HSE06 gives 4.2.", "The study in r²SCAN has these doubts. At a charge of +1, but for the move of the valence-band top to HSE06's, holes are bound hardly more deeply than in the perfect crystal, if at all, and may lie on the host. So that charge isn't counted. The closed shell at a charge of −1 came out unstable beside a stable open one, from whose structure it may not have been started. So a lower form or spin of it may have been missed, and its energy and levels aren't settled. That charge may be the lowest in mid-gap, so the energy there isn't settled. Whether a charge more positive than 0 is stable isn't known, since that turns on an energy that this method can't give. The hybrid started only from its structures, so a level beside a charge of +1 and −1 isn't settled here either.", "At each structure's end our DFT code searched for a lower electronic state, with the net spin free. The atoms were held in that search, so it can miss a state that is lower only once they have moved. For the states that count it found none more than 0.03 eV lower.", "With r²SCAN, VASP also relaxed the states that are stable or nearly so in a larger supercell, of 168 atoms whose images lie 12.8 Å apart, and corrected them likewise. That changed their energies by −0.02 eV at +1, −0.02 eV at 0, +0.12 eV at −1, +0.06 eV at −2 and +0.10 eV at −3. DD-RSH-CAM wasn't run in that cell, and its energies at those charges are given the same changes. Any other charge takes the change of the nearest one that was repeated, or of that one's earlier structure where the larger cell chose another.", "As the Fermi level rises through the gap, the defect's charge seems to go from +1 to 0, then −3. (+1/0) isn't settled, and came out 1.90 eV above the valence-band top and 3.75 eV below the conduction-band bottom. (0/−3) isn't settled, and came out 2.88 eV above the valence-band top and 2.76 eV below the conduction-band bottom. It takes more than one electron at once (negative U), and there the charge −1 lies 0.15 eV higher and −2 lies 0.65 eV higher.", "Counting from the valence-band top, the study from r²SCAN's energies, in HSE06's gap of 4.7 eV, has (+1/0) at 1.10 eV; (0/−3) at 2.10 eV. That puts (+1/0) 3.64 eV and (0/−3) 2.64 eV below HSE06's conduction-band bottom. Not all of that study's levels are settled.", "At a charge of −3, it has 6 O at 2.37 to 2.82 Å, where Ta had 6 O at 1.82 to 2.14 Å, and lies 0.5 Å off the site, and one O atom has moved 1.1 Å away from the defect's site. At a charge of 0, with one unpaired electron and 95% of the atoms' spin on two O, it has 7 O at 2.41 to 2.88 Å, where Ta had 6 O at 1.82 to 2.14 Å (of which 1 O is now 3.29 Å away), and lies 1.0 Å off the site, and one O atom has moved 2.8 Å off its site, and two O have formed a bond of 1.28 Å. At a charge of +1, with two unpaired electrons and 93% of the atoms' spin on two O, it has 8 O at 2.46 to 2.97 Å, where Ta had 6 O at 1.82 to 2.14 Å (of which 1 O is now 3.20 Å away), and lies 1.0 Å off the site, and one O atom has moved 2.5 Å off its site, and two O have formed a bond of 1.17 Å.", "At a charge of −1 it can rearrange, but the best such structure that was found misses being stable by 0.15 eV where it comes nearest: it has 6 O at 2.40 to 2.88 Å, where Ta had 6 O at 1.82 to 2.14 Å, and lies 0.6 Å off the site, and one O atom has moved 1.4 Å away from the defect's site, and two O have formed a bond of 1.43 Å.", "The defect's own relaxation in DD-RSH-CAM gained 0.34 eV at +1, 0.32 eV at 0, 0.10 eV at −1, 0.05 eV at −2 and 0.07 eV at −3.", "The following capture's numbers are only for information, and aren't settled, since one of its two states isn't counted as stable. At a charge of −1 the defect can capture a hole from the valence-band top, which frees 3.03 eV. The atoms then rearrange, by 18.1 amu^½ Å in mass-weighted distance, and give 2.01 eV to phonons, so the emission peaks at 1.02 eV. Of that relaxation, 0.27 eV is the correction for the cell's size, mostly for the ions' polarisation beyond it. The motion and its forces are only those within the cell. An atom moves by 1.5 Å or more, even to the nearest copy of the final structure. Any error in DD-RSH-CAM's gap passes into these energies. So this capture's relaxation probably includes a step from one well to another, which one pair of parabolas doesn't describe, and no phonon energy, Huang–Rhys factor, barrier or width is given. This capture is at the level (0/−1), 3.03 eV above the valence-band top and 2.61 eV below the conduction-band bottom. That isn't among the levels above, since the state at a charge of −1 misses being stable by 0.15 eV where it comes nearest. In that state, it has 6 O at 2.40 to 2.88 Å, where Ta had 6 O at 1.82 to 2.14 Å, and lies 0.6 Å off the site, and one O atom has moved 1.4 Å away from the defect's site, and two O have formed a bond of 1.43 Å.", "The search can miss holes that are trapped on separate anions, and the hybrid was given a further start for them only where its notes say so, on one choice of atoms. So a state with several holes may lie lower than any here, by some tenths of an eV or more, which would move or add levels on the valence band's side."]}, "run_times": ["HSE06 single point, with a search for lower states, in our DFT code, 2 runs (70 atoms): 326 to 444 s each on 8 vCPUs (AMD EPYC, Intel Xeon).", "HSE06 relaxation, with a search for lower states, in our DFT code (70 atoms): 16 s on one H200.", "HSE06 band edges of the host in our DFT code (14 atoms): 24 s on 16 vCPUs (AMD EPYC).", "HSE06 relaxation of the host's own cell in our DFT code (14 atoms): 191 s on 8 vCPUs (Intel Xeon).", "HSE06 band edges of the host in our DFT code (14 atoms): 157 s on 8 vCPUs (Intel Xeon).", "HSE06 relaxation, with a search for lower states, in our DFT code, 5 runs (70 atoms): 1,079 to 2,462 s each on 8 vCPUs (AMD EPYC, Intel Xeon).", "DD-RSH-CAM single point, with a search for lower states, in our DFT code, 2 runs (70 atoms): 620 to 907 s each on 8 vCPUs (AMD EPYC, Intel Xeon).", "DD-RSH-CAM relaxation, with a search for lower states, in our DFT code, 6 runs (70 atoms): 625 to 3,978 s each on 8 vCPUs (AMD EPYC, Intel Xeon).", "DD-RSH-CAM band edges of the host in our DFT code (14 atoms): 86 s on 16 vCPUs (AMD EPYC).", "DD-RSH-CAM relaxation of the host's own cell in our DFT code (14 atoms): 487 s on 8 vCPUs (Intel Xeon).", "DD-RSH-CAM band edges of the host in our DFT code (14 atoms): 159 s on 8 vCPUs (AMD EPYC).", "HSE06 single point of a reference in our DFT code, 2 runs (1 atoms): 19 to 27 s each on 8 vCPUs (AMD EPYC).", "r²SCAN single point, with a search for lower states, in our DFT code, 4 runs (70 atoms): 41 to 238 s each on 8 vCPUs (AMD EPYC, Intel Xeon).", "r²SCAN single point of a reference in our DFT code, 2 runs (1 atoms): 2 to 4 s each on 8 vCPUs (AMD EPYC)."]}